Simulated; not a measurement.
{"material": "amorphous Ba₃₆Al₃₅Hf₂₉ oxide", "nominal_atomic_percent": {"Al": 14.2, "Ba": 14.6, "Hf": 11.76, "O": 59.43}, "how_its_cells_were_made": "The learned potential PET-MAD-S 1.6 cooled 6 melts of about 99 atoms (starting temperature 4200 to 4500 K) at 93 to 99 K/ps, with its pressure corrected to DFT's, to 45% of their starting temperature, and then to 300 K in a few ps. VASP, in r²SCAN+rVV10 without spin, then relaxed each glass's atoms and volume at 0 K. Springs kept the hot anions from pairing. So fast a quench leaves more disorder than a real glass has, and the composition may really crystallise or unmix.", "cell": "Number 6 of 6. One cell's values scatter about the glass's.", "atoms_in_the_cell": {"Al": 14, "Ba": 15, "Hf": 12, "O": 60}, "structure": {"method": "A learned potential's quench, last relaxed in r²SCAN+rVV10 by our DFT code.", "cubic_cell_side_angstrom": 11.634, "positions_angstrom": {"Al": [[5.43, 8.46, 0.9], [2.31, 0.02, 2.7], [5.16, 9.9, 3.37], [4.87, 5.96, 10.71], [0.37, 7.76, 4.24], [3.82, 11.33, 11.54], [10.93, 8.76, 6.7], [8.18, 9.88, 3.77], [0.99, 2.17, 3.66], [7.94, 7.31, 1.85], [10.72, 6.68, 8.33], [6.34, 3.88, 5.97], [2.19, 7.73, 6.67], [7.89, 4.43, 3.36]], "Ba": [[7.46, 1.29, 4.45], [2.46, 8.7, 1.45], [2.79, 10.96, 5.63], [10.72, 3.22, 6.47], [10.82, 10.86, 1.36], [9.4, 3.59, 0.78], [3.31, 3.86, 6.74], [1.6, 4.77, 10.31], [4.37, 3.3, 2.31], [0.58, 9.62, 9.52], [4.97, 6.69, 4.49], [7.86, 8.66, 9.78], [8.71, 6.85, 5.41], [6.89, 0.27, 0.63], [7.68, 4.25, 8.95]], "Hf": [[4.6, 2.45, 10.5], [10.14, 1.11, 10.18], [1.21, 1.94, 0.41], [1.29, 1.48, 8.88], [11.52, 5.18, 3.12], [3.87, 10.37, 8.74], [9.35, 11.55, 7.69], [6.25, 1.11, 8.36], [6.29, 9.64, 6.65], [10.92, 11.24, 4.88], [11.04, 6.98, 0.43], [5.12, 6.78, 8.01]], "O": [[4.43, 7.17, 0.26], [2.62, 1.54, 3.49], [6.43, 7.6, 6.57], [7.82, 4.3, 5.13], [11.26, 6.25, 4.79], [8.59, 8.36, 3.07], [0.4, 7.24, 2.54], [6.72, 10.7, 3.12], [0.13, 1.8, 2.14], [6.72, 2.34, 6.79], [7.44, 10.88, 7.97], [5.89, 5.03, 7.22], [4.87, 4.28, 11.24], [9.72, 8.09, 7.78], [7.24, 5.98, 2.81], [9.26, 1.06, 0.28], [9.17, 6.68, 0.73], [2.38, 0.09, 8.08], [4.55, 1.29, 0.55], [11.2, 6.73, 10.04], [2.67, 9.13, 7.59], [1.27, 3.26, 8.02], [7.96, 9.78, 5.52], [5.05, 9.56, 5.1], [0.33, 1.3, 5.04], [3.62, 10.62, 3.1], [7.12, 8.32, 0.64], [9.86, 5.27, 7.86], [11.06, 10.48, 6.9], [11.61, 5.18, 1.03], [11.34, 2.78, 10.8], [6.58, 2.1, 10.19], [5.08, 8.32, 2.62], [4.89, 10.1, 0.63], [8.61, 1.53, 8.72], [5.05, 11.31, 7.22], [2.23, 0.07, 0.95], [0.48, 7.51, 7.35], [3.5, 6.56, 6.71], [6.31, 6.4, 9.7], [9.68, 4.51, 3.15], [5.06, 3.89, 4.78], [4.9, 0.1, 9.93], [0.15, 8.79, 0.28], [4.62, 2.4, 8.48], [1.93, 8.1, 4.96], [3.73, 6.03, 9.35], [2.21, 3.48, 0.95], [0.41, 0.39, 10.58], [10.88, 8.93, 4.95], [5.34, 8.88, 8.49], [9.74, 10.78, 9.63], [7.36, 3.0, 2.51], [9.45, 11.09, 3.51], [1.0, 3.86, 4.06], [0.86, 10.84, 3.43], [2.92, 10.12, 10.5], [11.04, 1.18, 8.22], [9.48, 0.76, 5.87], [2.53, 2.1, 10.36]]}}, "density": {"method": "The volume that VASP's r²SCAN+rVV10 gave after the learned potential's quench.", "known_error": "It was 4% from the measured density (root mean square) in 45 oxide glasses and dense films.", "g_per_cm3": 5.84}, "thermal_conductivity": {"method": "Calculated by the harmonic theory of Allen and Feldman, in r²SCAN+rVV10 without spin, by our plane-wave PAW DFT code. That relaxed the cell's atoms again at its volume, to 0.003 eV/Å, and found its force constants by perturbation theory, at 500 eV and Γ. They were interpolated to 4×4×4 wavevectors, with the long-ranged forces of the Born charges. A mode's diffusivity sums its couplings to the others by the heat flux, and we gave that sum's delta function a Gaussian's standard deviation of 1 meV, which is four spacings of the lower half of the modes. The modes have Bose–Einstein statistics, and the structure is frozen at every temperature. Anharmonicity, the long free paths of sound waves, any electrons' heat and a film's interfaces are left out.", "known_error": "It usually reads low, and it failed its check on films. For about 55 bulk oxide glasses at room temperature, it gave a median 0.8 of the measured value, and 0.65 to 1.1 for eight in ten. About a quarter of those were measured as diffusivities, which we multiplied by our own heat capacities. For 19 oxide and nitride films the median was 0.8 too, but that range was 0.5 to 1.6, and it predicted the changes between one laboratory's films no better than assuming none. In–Zn and In–Ga–Zn oxides read 0.45 to 0.75, and no oxide of Hf or Zr could be checked. Other temperatures are nearly unchecked, and the cold values can be much lower still, as Si₃N₄'s was at 100 K.", "at_300_k_w_per_m_k": 0.577, "along_x_y_and_z_at_300_k_w_per_m_k": [0.558, 0.545, 0.628], "by_temperature_w_per_m_k": {"100 K": 0.305, "150 K": 0.409, "200 K": 0.484, "250 K": 0.538, "300 K": 0.577, "400 K": 0.626, "500 K": 0.653, "600 K": 0.67}}, "dielectric_response": {"method": "Perturbation theory in r²SCAN+rVV10 by our DFT code, on a shifted 2×2×2 mesh, with the ions' part from the harmonic modes at Γ. One soft mode can dominate that part in a cell.", "known_error": "These weren't themselves checked against measurements. In 356 oxide cells both constants were a median 2% above those of a method in VASP, whose static constant erred by about 25% against measured oxides. That one was 1.6 to 1.8 times too high for five of nine films with much La or Zr, and only 0.4 to 0.6 of the four highest measured constants, those of Nb₂O₅, SrTa₂O₆, LaLuO₃ and a bismuth borate.", "electronic_dielectric_constant": 3.34, "static_dielectric_constant": 14.0, "mean_born_charges_e": {"Al": 2.65, "Ba": 2.7, "Hf": 4.31, "O": -2.16}}, "run_times": ["r²SCAN+rVV10 relaxation, perturbation theory with a field and Allen–Feldman sums in our DFT code (101 atoms): 738 s on 16 vCPUs (AMD EPYC)."]}